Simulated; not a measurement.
{"title": "O in place of N, by its depth in GaN(10-10), strained by −3.0% in its plane", "sort": "surface segregation", "process": "epitaxy on GaN from the vapour, or its doping, pretreatment or contamination", "equation": "O (deep) + N (shallow) → O (shallow) + N (deep)", "surface": "GaN(10-10), strained by −3.0% in its plane: the unreconstructed m-plane. It is clean.", "series": [{"series": "surface segregation, as the strain changes (dopant: O; its sublattice: anion sites; crystal: GaN; face: (10-10); cover: none)", "what_changes": "the strain", "here": "strained by −3.0% in its plane"}, {"series": "surface segregation, as the dopant changes (its sublattice: anion sites; crystal: GaN; face: (10-10); cover: none; strain: strained by −3.0% in its plane)", "what_changes": "the dopant", "here": "O"}], "method": {"slab": "The slab has 10 atomic layers, and was built, before its strain, at the bulk's r²SCAN+rVV10 lattice constants. Its lowest two layers are held, as is the underside's ending of H. The top's reconstruction and cover were chosen, and weren't tested against others. The dopant was relaxed from the lattice's sites, and from those with four neighbours in the lattice also with one bond stretched. No other form, such as an interstitial, was searched for. For this record DFT relaxed all but the 48 held atoms of the slab's 176 (Ga₈₀N₇₉H₁₆O), in a periodic cell of 12.33 by 10.04 Å at 90° (1.24 nm²) that is 27.5 Å high.", "dft": "Plane-wave PAW DFT in our DFT code, with a cutoff of 540 eV (around which the plane waves fade out), a 2×2 mesh of k-points shifted from Γ by 0.5 and 0.5 of a step, Gaussian smearing of 0.02 eV and a dipole correction. Structures were converged on r²SCAN+rVV10's own forces, to 0.03 eV/Å unless a doubt says otherwise, by our optimiser, in which a learned potential only chooses the next point. Each energy is then a single point with a search for lower electronic states, magnetic ones included. The values in HSE06-D3(BJ), rev-vdW-DF2, RPBE and ωB97M-V are such single points on r²SCAN+rVV10's structures, and not those methods' own minima or saddles. RPBE has no dispersion term, so can put a state that dispersion binds, as it does a large adsorbed molecule, far too high. The values on a finer k-mesh are single points on the same structures.", "search": "Each slab was relaxed by DFT from the built lattice, with no search for rebuilt forms, so a lower form may exist.", "warnings": "The optimiser's points go through the program's interface for dynamics, which can warn of a trajectory's energy whenever the search jumps to an unrelated structure. A real change of electronic state at a given structure shows against its single point, and is then listed as a doubt."}, "known_errors": ["This sort of step missed our check against measurements. Against 6 measured segregation enthalpies on Si(001) and Ge(001), r²SCAN+rVV10 was off by 0.29 eV on average (53% of their mean size), and too low in 4. On the same structures the error was 0.30 eV (53%) in HSE06-D3(BJ), 0.26 eV (47%) in rev-vdW-DF2, 0.28 eV (51%) in RPBE. Of 9 differences over 0.3 eV between those cases, r²SCAN+rVV10 had the right sign in 8, and was off by 0.39 eV (72%) on average. The references are all one laboratory's, from growth that may not have reached equilibrium, and no compound was checked.", "On our structures, mostly of non-metals, VASP's single points repeated 133 of r²SCAN+rVV10's barriers to 0.008 eV on average (1% of their mean size), and 159 reaction energies to 0.012 eV (1%). A finer k-mesh moved such values by under 0.01 eV on average (under 1%), and by 0.17 eV at most.", "Segregation energies can depend more on the k-mesh than that average, where the dopant gives a carrier. A dopant can also give its carrier to the surface's own states, and its energy then needn't have levelled off by the deep reference's layer.", "Energies are electronic ones, extrapolated to no smearing, with no zero-point, thermal or entropy terms and no spin–orbit coupling. They hold for this slab and coverage, and the slab's size wasn't varied for this case."], "doubts": ["Some of these results are doubtful; see the notes after them."], "values": [{"quantity": "segregation energy to the top atomic layer", "definition": "The neutral slab's energy with the O atom there, less that with it in the sixth atomic layer, so it's negative where the shallower site is favoured. There is one O atom to 124 Å² of the face, so neither state is the dilute bulk's.", "eV": {"r²SCAN+rVV10": -1.91, "HSE06-D3(BJ)": -2.06, "rev-vdW-DF2": -1.73, "RPBE": -1.68, "r²SCAN+rVV10 on a finer k-mesh": -1.91}, "agreement": "The slab's 3 methods with dispersion agree on the sign, and span 0.33 eV, or 17% of r²SCAN+rVV10's value. RPBE, without dispersion, has the same sign as r²SCAN+rVV10."}, {"quantity": "segregation energy to the second atomic layer", "definition": "As for the value before, at this site.", "eV": {"r²SCAN+rVV10": -0.55, "HSE06-D3(BJ)": -0.62, "rev-vdW-DF2": -0.52, "RPBE": -0.49, "r²SCAN+rVV10 on a finer k-mesh": -0.55}, "agreement": "The slab's 3 methods with dispersion agree on the sign, and span 0.10 eV, or 18% of r²SCAN+rVV10's value. RPBE, without dispersion, has the same sign as r²SCAN+rVV10."}, {"quantity": "segregation energy to the third atomic layer", "definition": "As for the value before, at this site.", "eV": {"r²SCAN+rVV10": -0.67, "HSE06-D3(BJ)": -0.71, "rev-vdW-DF2": -0.62, "RPBE": -0.64, "r²SCAN+rVV10 on a finer k-mesh": -0.67}, "agreement": "The slab's 3 methods with dispersion agree on the sign, and span 0.09 eV, or 13% of r²SCAN+rVV10's value. RPBE, without dispersion, has the same sign as r²SCAN+rVV10."}, {"quantity": "segregation energy to the fourth atomic layer", "definition": "As for the value before, at this site.", "eV": {"r²SCAN+rVV10": -0.22, "HSE06-D3(BJ)": -0.24, "rev-vdW-DF2": -0.2, "RPBE": -0.2, "r²SCAN+rVV10 on a finer k-mesh": -0.22}, "agreement": "The slab's 3 methods with dispersion agree on the sign, and span 0.04 eV, or 18% of r²SCAN+rVV10's value. RPBE, without dispersion, has the same sign as r²SCAN+rVV10."}], "states": {"about": "All of these are r²SCAN+rVV10's, unless a key names another method. An atom's number is its place in the cell, and a bonded neighbour is any atom within about 1.3 times the sum of the covalent radii, which at a saddle can be a mere contact. Atoms' moments are Hirshfeld's. A slab's gap and edges are those of the whole thin slab at its k-points, surface states and underside included, so they aren't the material's own. Those points omit Γ, so they can overstate even the slab's gap, and serve only to compare states. The dipole is the whole cell's, and is positive where its positive end is on top.", "each": [{"state": "O in the top atomic layer", "formula": "Ga₈₀N₇₉H₁₆O", "forms_relaxed_by_dft": 1, "bonded_neighbours_Å": {"O6": "Ga26 1.86, Ga27 1.86, Ga2 1.92"}, "bader_charges_e": {"O6": -1.33}, "moments_muB": {"cell": 1.0, "Ga2": 0.62}, "gap_eV": {"r²SCAN+rVV10": 1.45, "HSE06-D3(BJ)": 1.98}, "band_edges_from_the_vacuum_eV": {"r²SCAN+rVV10": {"highest_filled": -4.99, "lowest_empty": -3.53}, "HSE06-D3(BJ)": {"highest_filled": -5.13, "lowest_empty": -3.15}}, "dipole_e_Å": 0.03, "positions_Å": "Ga2 4.62 2.46 19.81; O6 4.62 4.36 19.49; Ga26 3.05 4.95 18.71; Ga27 6.20 4.95 18.71"}, {"state": "O in the second atomic layer", "formula": "Ga₈₀N₇₉H₁₆O", "forms_relaxed_by_dft": 2, "bonded_neighbours_Å": {"O22": "Ga2 1.90, Ga18 1.94, Ga34 1.96, Ga1 2.17"}, "bader_charges_e": {"O22": -1.35}, "moments_muB": {"cell": 1.0, "Ga1": 0.52, "N5": 0.11}, "gap_eV": {"r²SCAN+rVV10": 1.11, "HSE06-D3(BJ)": 1.61}, "band_edges_from_the_vacuum_eV": {"r²SCAN+rVV10": {"highest_filled": -4.92, "lowest_empty": -3.82}, "HSE06-D3(BJ)": {"highest_filled": -5.05, "lowest_empty": -3.44}}, "dipole_e_Å": -0.03, "positions_Å": "Ga1 1.51 2.57 19.88; Ga2 4.62 2.60 19.46; Ga18 3.06 -0.07 18.77; O22 3.10 1.86 18.59; Ga34 3.07 2.51 16.74"}, {"state": "O in the third atomic layer", "formula": "Ga₈₀N₇₉H₁₆O", "forms_relaxed_by_dft": 2, "bonded_neighbours_Å": {"O38": "Ga58 1.92, Ga57 1.92, Ga34 1.93"}, "bader_charges_e": {"O38": -1.35}, "moments_muB": {"cell": 1.0, "Ga1": 0.55}, "gap_eV": {"r²SCAN+rVV10": 0.89, "HSE06-D3(BJ)": 1.36}, "band_edges_from_the_vacuum_eV": {"r²SCAN+rVV10": {"highest_filled": -4.48, "lowest_empty": -3.58}, "HSE06-D3(BJ)": {"highest_filled": -4.55, "lowest_empty": -3.19}}, "dipole_e_Å": -0.16, "positions_Å": "Ga34 3.06 2.44 16.85; O38 3.08 4.37 16.76; Ga57 1.50 4.98 15.87; Ga58 4.66 4.98 15.87"}, {"state": "O in the fourth atomic layer", "formula": "Ga₈₀N₇₉H₁₆O", "forms_relaxed_by_dft": 2, "bonded_neighbours_Å": {"O54": "Ga34 1.98, Ga35 1.98, Ga50 1.99, Ga66 1.99"}, "bader_charges_e": {"O54": -1.35}, "moments_muB": {"cell": 1.0, "Ga2": 0.53}, "gap_eV": {"r²SCAN+rVV10": 0.83, "HSE06-D3(BJ)": 1.29}, "band_edges_from_the_vacuum_eV": {"r²SCAN+rVV10": {"highest_filled": -4.52, "lowest_empty": -3.69}, "HSE06-D3(BJ)": {"highest_filled": -4.58, "lowest_empty": -3.3}}, "dipole_e_Å": -0.29, "positions_Å": "Ga34 3.05 2.49 16.90; Ga35 6.19 2.49 16.90; Ga50 4.62 -0.12 15.92; O54 4.62 1.87 15.85; Ga66 4.62 2.50 13.96"}, {"state": "O in the sixth atomic layer", "formula": "Ga₈₀N₇₉H₁₆O", "forms_relaxed_by_dft": 2, "bonded_neighbours_Å": {"O86": "Ga82 1.99, Ga98 1.99, Ga66 2.00, Ga65 2.01"}, "bader_charges_e": {"O86": -1.35}, "moments_muB": {"cell": 1.0, "Ga1": 0.53}, "gap_eV": {"r²SCAN+rVV10": 0.72, "HSE06-D3(BJ)": 1.16}, "band_edges_from_the_vacuum_eV": {"r²SCAN+rVV10": {"highest_filled": -4.44, "lowest_empty": -3.72}, "HSE06-D3(BJ)": {"highest_filled": -4.49, "lowest_empty": -3.33}}, "dipole_e_Å": -0.57, "positions_Å": "Ga65 1.48 2.49 14.09; Ga66 4.68 2.49 14.09; Ga82 3.08 -0.11 13.10; O86 3.08 1.87 13.05; Ga98 3.08 2.49 11.16"}]}, "notes_on_the_results": {"doubts": ["As DFT relaxed the state “O in the second atomic layer”, Ga1–O22 formed.", "In the state “O in the third atomic layer”, Ga26–O38 has opened to 2.44 Å, so the dopant doesn't have all of that site's bonds.", "In the deep reference an unpaired carrier is trapped on Ga1, 7.0 Å from the dopant. So that is no neutral dopant in the bulk, and each value depends on the reference's depth, through the two charges' attraction."]}, "run_times": ["r²SCAN+rVV10 relaxation in our DFT code, with the learned potential PET-MAD choosing the steps, 9 runs (176 atoms): 586 to 1,220 s each on 32 vCPUs (AMD EPYC, Intel Xeon).", "r²SCAN+rVV10 single point in our DFT code, with a search for lower electronic states, 9 runs (176 atoms): 206 to 378 s each on 32 vCPUs (AMD EPYC, Intel Xeon).", "rev-vdW-DF2 single point in our DFT code, with a search for lower electronic states, 5 runs (176 atoms): 177 to 238 s each on 32 vCPUs (AMD EPYC, Intel Xeon).", "RPBE single point in our DFT code, with a search for lower electronic states, 5 runs (176 atoms): 135 to 278 s each on 32 vCPUs (AMD EPYC).", "HSE06-D3(BJ) single point in our DFT code, with a search for lower electronic states, 5 runs (176 atoms): 31 to 42 s each on one H200.", "ωB97M-V single point in our DFT code, with a search for lower electronic states (176 atoms): 110 s on one H200.", "r²SCAN+rVV10 single point in our DFT code, with a search for lower electronic states, 5 runs (176 atoms): 454 to 957 s each on 60 vCPUs (AMD EPYC)."]}